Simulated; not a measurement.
{"formula": "BaBi4Ti4O15", "space_group": "I4/mmm", "property": "electric field gradients and quadrupole couplings", "method": {"name": "r²SCAN", "program": "dft", "known_error": "In our tests on 74 crystals, 83 quadrupole couplings of various elements lay typically 10% from the measured ones, and within 25% four times in five, though small ones can be far off."}, "notes": ["The gradients are for atoms at rest. Vzz is the tensor's principal value of largest size. A coupling is the size of eQVzz/h, for the isotope's tabulated quadrupole moment Q (Stone, IAEA, INDC(NDS)-0833, 2021, and for Bi arXiv:2503.19488). A site's number counts its element's sites in the structure's order. The gradients are calculated with harder PAW data than usual, which can change the gradients at elements other than Bi by about a tenth.", "Spin–orbit coupling is left out, which can move the gradients at and beside Bi. In our tests it moved some heavy elements' by next to nothing, and Bi's in Bi₂Se₃ by over half.", "The remaining notes are on the crystal's structure and ground state.", "With spin–orbit coupling a gap in r²SCAN is usually too narrow, so it needn't be nearer the real one than the gap without."], "structure": {"cell": {"a": 3.866, "c": 40.35}, "sites": [["Ba", "2a", 0, 0, 0], ["Bi", "4e", 0, 0, 0.1038], ["Bi", "4e", 0, 0, 0.2192], ["Ti", "4e", 0, 0, 0.3477], ["Ti", "4e", 0, 0, 0.449], ["O", "2b", 0, 0, 0.5], ["O", "4d", 0, 0.5, 0.25], ["O", "4e", 0, 0, 0.3038], ["O", "4e", 0, 0, 0.4017], ["O", "8g", 0, 0.5, 0.0515], ["O", "8g", 0, 0.5, 0.1429]], "relaxed_in": "r²SCAN", "starting_structure": "a calculated one from the Alexandria database"}, "values": {"sites": {"Ba": {"Vzz_1e21_V_per_m2": 3.07, "asymmetry": 0.0, "isotope": "137Ba", "quadrupole_coupling_size_MHz": 17.5, "highest_NQR_line_MHz": 8.75}, "Bi1": {"Vzz_1e21_V_per_m2": -0.77, "asymmetry": 0.0, "Vzz_axis": "along c", "isotope": "209Bi", "quadrupole_coupling_size_MHz": 7.89, "highest_NQR_line_MHz": 1.32}, "Bi2": {"Vzz_1e21_V_per_m2": -23.3, "asymmetry": 0.0, "Vzz_axis": "along c", "isotope": "209Bi", "quadrupole_coupling_size_MHz": 238, "highest_NQR_line_MHz": 39.7}, "Ti1": {"Vzz_1e21_V_per_m2": -2.99, "asymmetry": 0.0, "isotope": "49Ti", "quadrupole_coupling_size_MHz": 17.9, "highest_NQR_line_MHz": 3.83}, "Ti2": {"Vzz_1e21_V_per_m2": 1.98, "asymmetry": 0.0, "isotope": "49Ti", "quadrupole_coupling_size_MHz": 11.9, "highest_NQR_line_MHz": 2.54}, "O1": {"Vzz_1e21_V_per_m2": 3.0, "asymmetry": 0.0, "isotope": "17O", "quadrupole_coupling_size_MHz": 1.86, "highest_NQR_line_MHz": 0.557}, "O2": {"Vzz_1e21_V_per_m2": -0.66, "asymmetry": 0.0, "isotope": "17O", "quadrupole_coupling_size_MHz": 0.411, "highest_NQR_line_MHz": 0.123}, "O3": {"Vzz_1e21_V_per_m2": -3.79, "asymmetry": 0.0, "isotope": "17O", "quadrupole_coupling_size_MHz": 2.35, "highest_NQR_line_MHz": 0.705}, "O4": {"Vzz_1e21_V_per_m2": -0.8, "asymmetry": 0.0, "isotope": "17O", "quadrupole_coupling_size_MHz": 0.495, "highest_NQR_line_MHz": 0.149}, "O5": {"Vzz_1e21_V_per_m2": -0.71, "asymmetry": 0.22, "isotope": "17O", "quadrupole_coupling_size_MHz": 0.439, "highest_NQR_line_MHz": 0.13}, "O6": {"Vzz_1e21_V_per_m2": -1.85, "asymmetry": 0.62, "isotope": "17O", "quadrupole_coupling_size_MHz": 1.15, "highest_NQR_line_MHz": 0.323}}}, "ground_state": {"method": "r²SCAN", "program": "dft", "energy_above_hull_meV_per_atom": 54, "magnetic_order": "none"}, "notes_on_the_results": {"notes": ["By Löwdin's projections, Bi1's p orbital along the axis of Vzz holds 0.49 electrons, and the two across it 0.50 each on average; Bi2's p orbital along the axis of Vzz holds 0.59 electrons, and the two across it 0.50 each on average. These counts move charge from anions to cations, so they compare only between sites with like neighbours, and to about 0.03 electron. In our tests an imbalance of under 0.2 electron followed the gradient poorly.", "The remaining notes are on the crystal's structure and ground state.", "Without spin–orbit coupling, a wide gap in r²SCAN of an oxide of Bi is typically within about 10% of the measured edge of absorption."]}, "run_times": {"this_property": ["r²SCAN single point with electric field gradients (24 atoms, 121 k-points, 800 eV cutoff): 2.0 min on 4 vCPUs (Intel Xeon).", "r²SCAN single point (24 atoms, 121 k-points): 38 s on 4 vCPUs (Intel Xeon).", "Together these used 11 vCPU-minutes."]}}